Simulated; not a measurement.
{"material": "amorphous In₆₉Ga₂₁Al₁₀ oxide", "nominal_atomic_percent": {"Al": 4.0, "Ga": 8.4, "In": 27.6, "O": 60.0}, "how_its_cells_were_made": "The learned potential PET-MAD-S 1.6 cooled 6 melts of about 100 atoms (starting temperature 3300 to 4000 K) at 74 to 87 K/ps, with its pressure corrected to DFT's, to 45% of their starting temperature, and then to 300 K in a few ps. VASP, in r²SCAN+rVV10 without spin, then relaxed each glass's atoms and volume at 0 K. Springs kept the hot anions from pairing. So fast a quench leaves more disorder than a real glass has, and the composition may really crystallise or unmix.", "cells": 6, "density": {"method": "The volume that VASP's r²SCAN+rVV10 gave after the learned potential's quench.", "known_error": "It was 4% from the measured density (root mean square) in 45 oxide glasses and dense films.", "g_per_cm3": 6.19}, "thermal_conductivity": {"method": "Calculated by the harmonic theory of Allen and Feldman, in r²SCAN+rVV10 without spin, by our plane-wave PAW DFT code. That relaxed each cell's atoms again at its volume, to 0.003 eV/Å, and found its force constants by perturbation theory, at 500 eV and Γ. They were interpolated to 4×4×4 wavevectors, with the long-ranged forces of the Born charges. A mode's diffusivity sums its couplings to the others by the heat flux, and we gave that sum's delta function a Gaussian's standard deviation of 1 to 1.1 meV, which is four spacings of the lower half of the modes. The modes have Bose–Einstein statistics, and the structure is frozen at every temperature. Anharmonicity, the long free paths of sound waves, any electrons' heat and a film's interfaces are left out.", "known_error": "It usually reads low, and it failed its check on films. For about 55 bulk oxide glasses at room temperature, it gave a median 0.8 of the measured value, and 0.65 to 1.1 for eight in ten. About a quarter of those were measured as diffusivities, which we multiplied by our own heat capacities. For 19 oxide and nitride films the median was 0.8 too, but that range was 0.5 to 1.6, and it predicted the changes between one laboratory's films no better than assuming none. In–Zn and In–Ga–Zn oxides read 0.45 to 0.75, and no oxide of Hf or Zr could be checked. Other temperatures are nearly unchecked, and the cold values can be much lower still, as Si₃N₄'s was at 100 K.", "numerical_tests": "In tests on three to fourteen oxide cells each, other k-points, a higher cutoff or HSE06 moved the value at 300 K by under 2%. Twice the atoms moved Al₂O₃'s by 2%, and SiO₂'s by −1 ± 8%. VASP's force constants, with our own sum, agreed within 3% in two cells.", "at_300_k_w_per_m_k": 0.76, "its_standard_error_over_the_cells": 0.009, "by_cell_at_300_k_w_per_m_k": {"1": 0.731, "2": 0.787, "3": 0.776, "4": 0.758, "5": 0.766, "6": 0.739}, "thermal_diffusivity_at_300_k_mm2_per_s": 0.308, "by_temperature_w_per_m_k": {"100 K": 0.437, "150 K": 0.568, "200 K": 0.656, "250 K": 0.717, "300 K": 0.76, "400 K": 0.811, "500 K": 0.839, "600 K": 0.856}}, "minimum_thermal_conductivity": {"method": "Cahill and Pohl's formula, for comparison, with the speeds of sound from Voigt's averages of VASP's r²SCAN+rVV10 elastic constants. For those a learned potential proposed how the ions follow a strain.", "known_error": "For about 75 oxides and nitrides, the value at 300 K was a median 1.0 times the measured one, and 0.7 to 1.6 for eight in ten. Such cells' Young's moduli average about a fifth under the measured ones, so the speeds are probably a tenth low.", "longitudinal_and_transverse_speeds_km_per_s": [5.03, 2.49], "at_300_k_w_per_m_k": 0.91, "at_high_temperature_w_per_m_k": 1.0}, "thermodynamics": {"method": "Our harmonic sums over the same r²SCAN+rVV10 modes of our DFT code, at constant volume.", "known_error": "They weren't checked against measurements. They leave out anharmonicity, expansion, the glass transition and the configurational entropy.", "heat_capacity_j_per_g_k": {"100 K": 0.177, "150 K": 0.256, "200 K": 0.318, "250 K": 0.364, "300 K": 0.398, "400 K": 0.44, "500 K": 0.465, "600 K": 0.479}, "vibrational_entropy_at_300_k_j_per_k_and_mole_of_atoms": 21.3, "zero_point_energy_mev_per_atom": 65.2}, "vibrations": {"method": "Our sums over the same harmonic r²SCAN+rVV10 modes and Allen–Feldman diffusivities of our DFT code, with the cells pooled. A participation ratio is 1 where all atoms share a mode's energy equally.", "known_error": "They weren't checked against measurements. In four cells of various glasses, VASP's wavenumbers agreed within about 5 cm⁻¹ (root mean square). So small a cell describes the lowest band poorly, and overstates a localised mode's participation ratio.", "columns": ["per cent of the modes", "their mean diffusivity in mm²/s", "per cent of the conductivity at 300 K", "their mean participation ratio at Γ", "per cent of the infrared intensity at Γ, by the Born charges of every cell"], "by_wavenumber_per_cm": {"0 to 50": [2.0, 0.795, 6.5, 0.21, 0.3], "50 to 100": [9.1, 0.486, 18.4, 0.27, 1.5], "100 to 150": [11.3, 0.425, 19.7, 0.32, 2.8], "150 to 200": [9.7, 0.366, 14.2, 0.38, 4.0], "200 to 250": [8.6, 0.273, 9.0, 0.38, 6.0], "250 to 300": [7.3, 0.219, 5.8, 0.34, 7.2], "300 to 350": [6.3, 0.212, 4.6, 0.3, 7.2], "350 to 400": [5.8, 0.208, 3.9, 0.26, 9.7], "400 to 450": [6.0, 0.218, 3.9, 0.25, 11.7], "450 to 500": [6.2, 0.237, 4.1, 0.25, 12.4], "500 to 550": [5.7, 0.226, 3.3, 0.24, 9.8], "550 to 600": [5.8, 0.189, 2.5, 0.21, 7.9], "600 to 650": [5.3, 0.16, 1.8, 0.17, 6.5], "650 to 700": [4.4, 0.144, 1.2, 0.14, 4.9], "700 to 750": [3.4, 0.12, 0.7, 0.1, 4.3], "750 to 800": [1.9, 0.061, 0.2, 0.05, 1.9], "800 to 850": [0.9, 0.043, 0.1, 0.03, 1.6], "850 to 900": [0.2, 0.017, 0.0, 0.02, 0.4], "900 to 950": [0.1, 0.005, 0.0, 0.02, 0.1]}}, "dielectric_response": {"method": "Perturbation theory in r²SCAN+rVV10 by our DFT code, on a shifted 2×2×2 mesh, with the ions' part from the harmonic modes at Γ. One soft mode can dominate that part in a cell, so these are medians over every cell.", "known_error": "These weren't themselves checked against measurements. In 356 oxide cells both constants were a median 2% above those of a method in VASP, whose static constant erred by about 25% against measured oxides. That one was 1.6 to 1.8 times too high for five of nine films with much La or Zr, and only 0.4 to 0.6 of the four highest measured constants, those of Nb₂O₅, SrTa₂O₆, LaLuO₃ and a bismuth borate.", "electronic_dielectric_constant": 4.13, "static_dielectric_constant": 15.2, "mean_born_charges_e": {"Al": 2.76, "Ga": 2.92, "In": 3.24, "O": -2.08}}, "run_times": ["r²SCAN+rVV10 relaxation, perturbation theory with a field and Allen–Feldman sums in our DFT code, 6 runs (100 atoms): 457 to 689 s each on 16 vCPUs (AMD EPYC)."]}